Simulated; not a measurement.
{"formula": "TaCo4Cu", "space_group": "F-43m", "property": "magnetic moments under pressure", "method": {"name": "r²SCAN, from cells of slightly less and more volume with the shape and atoms relaxed, at 0 K", "program": "dft", "known_error": "In our tests of r²SCAN on three strongly magnetic metals, the net moment's fall with pressure was within 12% of the measured one in two of them, but three times too small in YFe₂, and in 29 crystals whose d ln m/d ln V was 1 or more, another meta-GGA found no magnetic order in half, and typically differed by a factor of two in the rest."}, "notes": ["The values leave out spin–orbit coupling.", "The remaining notes are on the crystal's structure and ground state.", "r²SCAN puts the magnetic metals Cr, Fe and Co too low in energy beside many of their compounds, so one that has been made can seem unstable, most of all where that element is among its competing phases.", "r²SCAN can give a metal moments that are too large, or that the real one lacks, and can choose the wrong order."], "values": {"log_moment_slope_with_log_volume": 1.36, "hydrostatic_bulk_modulus_GPa": 203}, "structure": {"cell": {"a": 6.616}, "sites": [["Ta", "4a", 0, 0, 0], ["Co", "16e", 0.6251, 0.6251, 0.6251], ["Cu", "4c", 0.25, 0.25, 0.25]], "relaxed_in": "r²SCAN", "starting_structure": "a calculated one from the Alexandria database"}, "ground_state": {"method": "r²SCAN", "program": "dft", "energy_above_hull_meV_per_atom": 71, "magnetic_order": "ferromagnetic"}, "notes_on_the_results": {"notes": ["With 2% less and more volume (steps of 0.02 in ln V), and the shape and atoms relaxed, in the same magnetic order, the pressure changes by +4.23 and −3.89 GPa, which is a bulk modulus of 203 GPa.", "The integral of the spin density's size, which is 1.31 μB per atom, changes by −2.84% when squeezed and by +2.62% when stretched, so d ln m/d ln V is 1.36. The net moment changes by −0.146 and +0.130 μB per formula unit."]}, "run_times": {"this_property": ["r²SCAN relaxation in a fixed cell, 3 runs (6 atoms, 11×11×11 k-mesh, spin-polarised, 3 steps): 9 to 27 s each on 16 vCPUs, summing to 51 s."]}}